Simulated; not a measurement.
{"material": "amorphous C₅₁H₂₀Si₁₆N₁₃ at 2.572 g/cm³", "family": "covalent amorphous films", "design": {"base": "C", "second": "H", "second_percent": 20, "third": "Si", "third_percent": 16, "fourth": "N", "fourth_percent": 13, "packing": 91}, "nominal_atomic_percent": {"C": 51.0, "H": 20.0, "N": 13.0, "Si": 16.0}, "method": "One cell of this glass, which learned potentials quenched from the melt and DFT then relaxed. One cell's values scatter about the glass's. Springs hindered gas molecules from forming while it was hot, and where there is Si they also hinder any O from bonding to C or H. The density is an input. So fast a quench leaves far more dangling bonds than a real film has, and the composition may really crystallise or unmix. VASP then calculated the cells in r²SCAN+rVV10 at one k-point, without spin. A cell counts as relaxed if no force is over 0.15 eV/Å. A learned potential proposes how the ions follow a strain or a field, and directions in which it slides are pinned. That can leave one cell's modulus a fifth too high. The moduli are Voigt's averages, an upper bound. Neighbours are counted within 0.4 Å of the sum of their covalent radii but not across four-membered rings, and their means are over the atoms other than hydrogen. The mean bond length averages each kind of bond's median, and leaves out bonds to hydrogen. The formation energy is from the elements' crystals and molecules, whose runs had their own cutoff and k-meshes, with no correction. The electrons' responses are plain r²SCAN's. The spectrum is of independent electrons on a finer mesh, with the empty bands raised by HSE06's shift. The index is at 633 nm, from ε∞ in a finite field, with that spectrum's dispersion. A defect's absorption can pull a cell's index below √ε∞.", "check_against_measurements": {"summary": "Against measurements on deposited films, at their measured densities, this method's mean error, and its root-mean-square error in a change, were: Young's modulus 15% high and 31% (9 cases, and 4 with no value); index 31% high and 76% (10 cases, and 7 with no value); dielectric constant κ 4% low and 23% (13 cases, and 1 with no value). Over amorphous materials of all sorts, they were 1% high and 2% for 50 bond lengths, and 1% high and 13% for 53 coordination numbers. The index did no better than predicting no change. No formation energy or thermal conductivity was compared.", "properties": {"Young's modulus": {"bar": "missed, with an error in a change of 31%, against a bar of 22% and 143% for predicting no change", "least_change_taken_as_resolved": "37%"}, "dielectric constant κ": {"bar": "missed, with an error in a change of 23%, against a bar of 15% and 40% for predicting no change", "least_change_taken_as_resolved": "27%"}, "mean bond length": {"bar": "missed, with an error in a change of 2.7% among films, against a bar of 2% and 22% for predicting no change", "least_change_taken_as_resolved": "4%"}, "mean coordination number": {"bar": "missed, with an error in a change of 13% (15% among films), against a bar of 10% and 69% for predicting no change", "least_change_taken_as_resolved": "17%"}}, "failed": {"refractive index": "an error in a change of 76%, against a bar of 3.5% and 18% for predicting no change"}}, "caution": "Some of these results are doubtful; see the notes after them.", "atoms_in_the_cell": {"C": 59, "H": 23, "N": 15, "Si": 19}, "density_g_per_cm3": 2.572, "youngs_modulus_gpa": 225.458, "mean_coordination": 3.43, "mean_bond_length_angstrom": 1.643, "formation_energy_ev_per_atom": 0.03, "pressure_gpa": 6.323, "bulk_modulus_gpa": 165.772, "shear_modulus_gpa": 88.531, "failures": [], "structure_from_the_learned_potential": {"cubic_cell_side_angstrom": 9.84, "positions_angstrom": {"C": [[4.39, 5.7, 1.292], [9.678, 1.999, 5.98], [6.323, 7.047, 0.816], [0.197, 4.079, 7.32], [8.909, 4.849, 9.771], [0.054, 5.954, 0.247], [3.977, 9.093, 6.416], [2.739, 6.823, 7.4], [4.025, 0.307, 5.388], [2.918, 1.319, 5.523], [9.642, 6.416, 6.554], [1.815, 3.458, 9.019], [6.399, 3.185, 1.593], [0.552, 3.369, 8.51], [5.63, 9.325, 0.977], [8.956, 7.143, 0.743], [3.099, 3.698, 6.954], [5.179, 6.31, 0.349], [3.775, 4.74, 9.157], [1.296, 8.924, 0.625], [4.801, 5.745, 8.817], [4.423, 5.754, 2.687], [4.747, 6.257, 4.964], [1.972, 0.358, 0.934], [2.966, 0.543, 9.812], [0.4, 3.141, 0.988], [0.741, 6.153, 8.76], [4.012, 3.734, 5.715], [4.376, 1.067, 8.142], [7.679, 5.386, 9.557], [5.488, 7.904, 3.129], [7.574, 6.688, 0.383], [9.397, 3.426, 9.62], [3.887, 1.48, 9.398], [2.656, 2.777, 3.698], [0.254, 5.478, 7.597], [5.692, 8.778, 4.337], [9.765, 3.526, 6.09], [0.264, 5.911, 5.247], [4.24, 6.843, 7.82], [3.238, 2.627, 4.908], [9.688, 4.519, 4.982], [2.976, 3.819, 2.813], [2.999, 3.95, 8.288], [5.89, 8.111, 1.768], [3.759, 5.051, 4.872], [9.718, 2.929, 2.187], [4.963, 6.69, 3.545], [5.183, 1.254, 3.364], [2.024, 8.353, 9.312], [2.941, 9.312, 8.871], [2.755, 3.857, 1.412], [1.675, 7.219, 8.466], [3.748, 4.79, 3.402], [1.755, 3.334, 0.61], [6.502, 2.401, 0.36], [3.766, 9.672, 7.767], [4.972, 0.216, 4.418], [3.587, 4.725, 0.678]], "H": [[5.367, 3.574, 1.652], [5.676, 5.737, 5.162], [0.283, 4.148, 4.059], [6.934, 4.138, 1.488], [2.472, 5.827, 7.064], [9.799, 1.67, 7.03], [4.797, 0.049, 1.373], [4.365, 7.717, 8.452], [5.71, 0.715, 2.583], [2.778, 1.426, 6.606], [8.654, 2.953, 2.269], [4.149, 2.377, 0.075], [8.663, 4.981, 1.981], [2.169, 3.269, 6.627], [2.728, 5.32, 5.13], [0.803, 5.716, 1.014], [1.446, 1.184, 1.384], [2.105, 1.93, 3.32], [8.553, 2.752, 9.501], [5.278, 8.974, 0.0], [0.445, 2.722, 3.068], [4.27, 1.609, 2.902], [1.892, 5.874, 3.167]], "N": [[7.017, 0.441, 8.465], [8.343, 8.507, 3.249], [6.28, 2.964, 8.981], [7.89, 1.403, 3.738], [7.979, 9.479, 5.882], [6.734, 7.606, 7.237], [8.539, 0.267, 1.079], [9.116, 8.821, 8.332], [0.664, 0.283, 3.472], [6.615, 2.087, 6.247], [8.401, 5.611, 2.721], [1.135, 9.07, 6.152], [7.519, 6.603, 4.95], [6.781, 4.784, 6.904], [6.707, 3.898, 4.278]], "Si": [[7.643, 6.297, 6.612], [7.637, 9.036, 7.513], [7.404, 8.341, 4.645], [8.849, 0.257, 2.844], [1.3, 6.907, 4.017], [0.358, 8.074, 7.276], [6.338, 4.685, 8.562], [7.946, 5.109, 4.221], [1.097, 0.686, 5.165], [2.509, 7.993, 5.845], [6.039, 1.648, 7.784], [1.906, 9.064, 2.644], [8.004, 1.312, 5.474], [6.004, 3.642, 5.819], [7.004, 0.598, 0.339], [5.121, 7.62, 6.293], [9.146, 7.152, 2.608], [6.578, 2.456, 3.297], [9.379, 8.835, 0.208]]}}, "structure_relaxed_by_dft": {"cubic_cell_side_angstrom": 9.84, "positions_angstrom": {"C": [[4.421, 5.687, 1.295], [9.675, 2.003, 5.976], [6.347, 7.033, 0.818], [0.161, 4.084, 7.339], [8.922, 4.824, 9.774], [0.095, 5.911, 0.25], [3.963, 9.12, 6.41], [2.755, 6.837, 7.402], [4.012, 0.32, 5.367], [2.897, 1.318, 5.512], [9.587, 6.431, 6.584], [1.806, 3.458, 9.022], [6.391, 3.197, 1.578], [0.538, 3.353, 8.526], [5.611, 9.309, 0.964], [8.996, 7.119, 0.742], [3.085, 3.666, 6.961], [5.189, 6.308, 0.351], [3.769, 4.764, 9.149], [1.3, 8.932, 0.645], [4.784, 5.786, 8.818], [4.469, 5.724, 2.695], [4.716, 6.268, 4.966], [1.988, 0.374, 0.975], [2.968, 0.561, 9.827], [0.407, 3.12, 1.009], [0.771, 6.125, 8.764], [3.978, 3.728, 5.715], [4.358, 1.1, 8.131], [7.703, 5.379, 9.553], [5.491, 7.893, 3.118], [7.601, 6.668, 0.4], [9.39, 3.391, 9.644], [3.894, 1.503, 9.408], [2.616, 2.787, 3.692], [0.278, 5.477, 7.599], [5.701, 8.791, 4.329], [9.756, 3.533, 6.1], [0.273, 5.918, 5.279], [4.235, 6.877, 7.827], [3.193, 2.626, 4.9], [9.688, 4.528, 4.996], [2.973, 3.821, 2.807], [2.987, 3.958, 8.287], [5.873, 8.097, 1.768], [3.759, 5.045, 4.877], [9.703, 2.925, 2.21], [4.986, 6.668, 3.548], [5.159, 1.251, 3.329], [2.015, 8.369, 9.311], [2.921, 9.346, 8.869], [2.766, 3.851, 1.408], [1.662, 7.255, 8.451], [3.768, 4.771, 3.403], [1.763, 3.321, 0.618], [6.484, 2.414, 0.337], [3.761, 9.7, 7.757], [4.948, 0.228, 4.393], [3.596, 4.727, 0.673]], "H": [[5.342, 3.53, 1.679], [5.672, 5.828, 5.24], [0.34, 4.152, 4.1], [6.92, 4.158, 1.511], [2.487, 5.833, 7.094], [9.764, 1.649, 7.024], [4.757, 0.031, 1.325], [4.37, 7.768, 8.438], [5.699, 0.717, 2.545], [2.754, 1.441, 6.592], [8.636, 2.964, 2.274], [4.141, 2.415, 0.07], [8.842, 4.919, 2.058], [2.183, 3.152, 6.678], [2.719, 5.324, 5.112], [0.836, 5.664, 1.025], [1.413, 1.2, 1.36], [2.066, 1.947, 3.295], [8.556, 2.698, 9.545], [5.286, 8.939, 9.819], [0.415, 2.735, 3.107], [4.261, 1.621, 2.842], [1.918, 5.879, 3.161]], "N": [[7.016, 0.45, 8.449], [8.364, 8.501, 3.233], [6.268, 2.981, 8.952], [7.877, 1.387, 3.729], [7.987, 9.48, 5.879], [6.721, 7.613, 7.231], [8.528, 0.256, 1.072], [9.102, 8.814, 8.34], [0.662, 0.272, 3.478], [6.621, 2.091, 6.233], [8.446, 5.582, 2.709], [1.144, 9.064, 6.143], [7.532, 6.609, 4.925], [6.756, 4.804, 6.886], [6.714, 3.9, 4.267]], "Si": [[7.639, 6.309, 6.603], [7.634, 9.037, 7.506], [7.414, 8.353, 4.631], [8.862, 0.262, 2.838], [1.345, 6.909, 4.04], [0.357, 8.094, 7.284], [6.333, 4.707, 8.554], [7.955, 5.105, 4.208], [1.093, 0.69, 5.164], [2.529, 7.98, 5.867], [6.033, 1.652, 7.766], [1.901, 9.051, 2.608], [8.006, 1.318, 5.466], [5.993, 3.645, 5.805], [6.985, 0.6, 0.331], [5.122, 7.634, 6.303], [9.181, 7.138, 2.616], [6.567, 2.455, 3.283], [9.386, 8.838, 0.205]]}}, "notes_on_the_results": {"known_limit": "A later test found that the cells of amorphous C₅₁H₂₀Si₁₆N₁₃ at 2.572 g/cm³ (a packing of 91) have partly unmixed. On average, C is 69% of the atoms in a cell's richer half and 27% in the other, where a random mix would give about 59% and 43%. The means over the cells may therefore depend on their size, and needn't be a uniform film's. "}, "run_times": ["melt and quenches on learned NEPs in LAMMPS, and an anneal on PET-MAD-S 1.6, 6 runs (114 to 116 atoms): 7,680 to 7,791 s each on 4 vCPUs (AMD EPYC).", "r²SCAN+rVV10 relaxation in VASP, 6 runs (114 to 116 atoms): 301 to 735 s each on 16 vCPUs (AMD EPYC, Intel Xeon).", "r²SCAN response to a field in VASP, with no result, 3 runs: 59 to 3,439 s each on 16 vCPUs (AMD EPYC).", "r²SCAN+rVV10 elastic constants in VASP, 6 runs (114 to 116 atoms): 540 to 908 s each on 16 vCPUs (AMD EPYC, Intel Xeon).", "HSE06 levels in VASP, 4 runs (114 to 116 atoms): 82 to 105 s each on 16 vCPUs (AMD EPYC, Intel Xeon).", "r²SCAN optical spectrum in VASP, 4 runs (114 to 116 atoms): 194 to 467 s each on 16 vCPUs (AMD EPYC, Intel Xeon).", "r²SCAN response to a field in VASP (114 atoms): 1,104 s on 16 vCPUs (AMD EPYC).", "r²SCAN+rVV10 force constants in VASP (114 atoms): 446 s on 16 vCPUs (AMD EPYC)."]}